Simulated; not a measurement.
{"formula": "MoCrNiRu", "space_group": "Pmmm", "property": "magnetic moments under pressure", "method": {"name": "r²SCAN, from cells of slightly less and more volume with the shape and atoms relaxed, at 0 K", "program": "dft", "known_error": "In our tests of r²SCAN on three strongly magnetic metals, the net moment's fall with pressure was within 12% of the measured one in two of them, but three times too small in YFe₂, and in 29 crystals whose d ln m/d ln V was 1 or more, another meta-GGA found no magnetic order in half, and typically differed by a factor of two in the rest."}, "notes": ["The remaining notes are on the crystal's structure and ground state.", "r²SCAN puts the magnetic metals Cr, Fe and Co too low in energy beside many of their compounds, so one that has been made can seem unstable, most of all where that element is among its competing phases.", "r²SCAN can give a metal moments that are too large, or that the real one lacks, and can choose the wrong order."], "structure": {"cell": {"a": 3.784, "b": 3.668, "c": 3.723}, "sites": [["Mo", "1a", 0, 0, 0], ["Cr", "1f", 0.5, 0.5, 0], ["Ni", "1d", 0.5, 0, 0.5], ["Ru", "1g", 0, 0.5, 0.5]], "relaxed_in": "r²SCAN", "starting_structure": "a calculated one from the Alexandria database"}, "values": {"log_moment_slope_with_log_volume": 4.02, "hydrostatic_bulk_modulus_GPa": 231}, "ground_state": {"method": "r²SCAN", "program": "dft", "energy_above_hull_meV_per_atom": 109, "magnetic_order": "antiferromagnetic"}, "notes_on_the_results": {"notes": ["With 2% less and more volume (steps of 0.02 in ln V), and the shape and atoms relaxed, in the same magnetic order, the pressure changes by +4.89 and −4.36 GPa, which is a bulk modulus of 231 GPa. Each 1% of volume changes a by 0.53%, b by 0.23% and c by 0.24%.", "The integral of the spin density's size, which is 0.59 μB per atom, changes by −7.97% when squeezed and by +8.10% when stretched, so d ln m/d ln V is 4.02."]}, "run_times": {"this_property": ["r²SCAN relaxation in a fixed cell, 6 runs (8 atoms, 10×10×10 k-mesh, spin-polarised, 1 step): 13 to 37 s each on 16 vCPUs, summing to 2.7 min."]}}